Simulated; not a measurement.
{"formula": "FeV2O5", "space_group": "Cmcm", "property": "infrared spectrum", "method": {"name": "r²SCAN+U (U = 2.5 eV on Fe and 1 eV on V), from the harmonic vibrations at Γ and the Born charges, with those charges from Berry phases, and with the electronic permittivity in PBEsol+U (U = 3.5 eV on Fe and 2.4 eV on V)", "program": "dft", "known_error": "In our tests of r²SCAN on 200 measured infrared and Raman lines of 41 crystals, half of the frequencies were within 1.6% and nine in ten within 7%, soft ones worst, but no intensity was compared with a measurement; none of those tests was on a magnet."}, "notes": ["By symmetry, the optical modes are 8Ag + 5B1g + 3B2g + 8B3g, seen in Raman spectra alone; 7B1u + 7B2u + 4B3u, seen in infrared spectra alone; and 3Au, seen in neither.", "Only a few kinds of bond are examined in naming a mode's motion, so it may also stretch others.", "The magnetic order has less symmetry than the atoms, and the modes are averaged over its domains, so any splitting that it causes is left out.", "The lines are at their harmonic, transverse frequencies, and a negative one is imaginary. Stability away from Γ wasn't calculated. Intensities are areas, averaged over directions and for a mole of the formula as it's written. A relative one has the largest as 100, and is null where symmetry forbids the line. Brackets give the direction of the field that is absorbed. Only the main shares of the kinetic energy are given.", "The remaining notes are on the crystal's structure and ground state.", "In our tests on oxides, the gap in r²SCAN with a U missed measured ones by 0.5 eV on average, and was about as often too wide as too narrow.", "r²SCAN+U can choose the wrong magnetic order, or give one to a crystal that really has none."], "structure": {"cell": {"a": 3.667, "b": 9.763, "c": 10.008}, "sites": [["Fe", "4c", 0, 0.193, 0.25], ["V", "8f", 0, 0.1337, 0.5577], ["O", "4c", 0, 0.7681, 0.25], ["O", "8f", 0, 0.0488, 0.1133], ["O", "8f", 0, 0.3134, 0.067]], "relaxed_in": "r²SCAN+U (U = 2.5 eV on Fe and 1 eV on V)", "starting_structure": "a calculated one from the Open Quantum Materials Database"}, "values": {"infrared_active_lines": 18, "strongest_line_cm-1": null, "as_calculated_for_the_unstable_structure": {"strongest_line_cm-1": 470, "its_intensity_km_per_mol": 4372, "total_intensity_km_per_mol": 12526, "highest_polar_longitudinal_frequency_cm-1": 718, "lines": [{"frequency_cm-1": -69, "symmetry": "B1u (∥ c)", "relative_intensity": 10, "raman_active": false, "kinetic_energy": "O 74%, V 24%"}, {"frequency_cm-1": 124, "symmetry": "Au", "relative_intensity": null, "raman_active": false, "kinetic_energy": "V 67%, O 33%"}, {"frequency_cm-1": 140, "symmetry": "B1g", "relative_intensity": null, "raman_active": true, "kinetic_energy": "Fe 61%, V 26%"}, {"frequency_cm-1": 146, "symmetry": "B2u (∥ b)", "relative_intensity": 50, "raman_active": false, "kinetic_energy": "O 52%, Fe 36%"}, {"frequency_cm-1": 172, "symmetry": "Ag", "relative_intensity": null, "raman_active": true, "kinetic_energy": "Fe 73%, O 17%"}, {"frequency_cm-1": 186, "symmetry": "B1u (∥ c)", "relative_intensity": 11, "raman_active": false, "kinetic_energy": "O 55%, V 44%"}, {"frequency_cm-1": 197, "symmetry": "B3u (∥ a)", "relative_intensity": 0, "raman_active": false, "kinetic_energy": "Fe 65%, V 27%"}, {"frequency_cm-1": 198, "symmetry": "B2g", "relative_intensity": null, "raman_active": true, "kinetic_energy": "V 95%"}, {"frequency_cm-1": 206, "symmetry": "B2u (∥ b)", "relative_intensity": 2, "raman_active": false, "kinetic_energy": "V 56%, O 43%"}, {"frequency_cm-1": 211, "symmetry": "B1g", "relative_intensity": null, "raman_active": true, "kinetic_energy": "V 67%, Fe 24%"}, {"frequency_cm-1": 219, "symmetry": "B3g", "relative_intensity": null, "raman_active": true, "kinetic_energy": "V 79%, O 21%"}, {"frequency_cm-1": 230, "symmetry": "B3g", "relative_intensity": null, "raman_active": true, "kinetic_energy": "Fe 71%, O 24%"}, {"frequency_cm-1": 234, "symmetry": "B2g", "relative_intensity": null, "raman_active": true, "kinetic_energy": "O 99%"}, {"frequency_cm-1": 250, "symmetry": "Ag", "relative_intensity": null, "raman_active": true, "kinetic_energy": "V 90%"}, {"frequency_cm-1": 259, "symmetry": "B1g", "relative_intensity": null, "raman_active": true, "kinetic_energy": "O 93%"}, {"frequency_cm-1": 267, "symmetry": "B1u (∥ c)", "relative_intensity": 17, "raman_active": false, "kinetic_energy": "Fe 54%, O 45%", "motion": "stretches Fe–O"}, {"frequency_cm-1": 280, "symmetry": "Au", "relative_intensity": null, "raman_active": false, "kinetic_energy": "O 80%, V 20%"}, {"frequency_cm-1": 296, "symmetry": "B3u (∥ a)", "relative_intensity": 6, "raman_active": false, "kinetic_energy": "O 85%"}, {"frequency_cm-1": 339, "symmetry": "Ag", "relative_intensity": null, "raman_active": true, "kinetic_energy": "O 90%", "motion": "stretches Fe–O"}, {"frequency_cm-1": 344, "symmetry": "B2u (∥ b)", "relative_intensity": 15, "raman_active": false, "kinetic_energy": "V 42%, O 32%, Fe 27%", "motion": "stretches V–O"}, {"frequency_cm-1": 344, "symmetry": "B1u (∥ c)", "relative_intensity": 1, "raman_active": false, "kinetic_energy": "O 42%, V 39%, Fe 19%", "motion": "stretches V–O"}, {"frequency_cm-1": 347, "symmetry": "B3g", "relative_intensity": null, "raman_active": true, "kinetic_energy": "O 64%, V 30%", "motion": "stretches Fe–O"}, {"frequency_cm-1": 358, "symmetry": "Ag", "relative_intensity": null, "raman_active": true, "kinetic_energy": "O 89%"}, {"frequency_cm-1": 365, "symmetry": "B2u (∥ b)", "relative_intensity": 15, "raman_active": false, "kinetic_energy": "O 92%"}, {"frequency_cm-1": 404, "symmetry": "B3g", "relative_intensity": null, "raman_active": true, "kinetic_energy": "O 74%, V 15%"}, {"frequency_cm-1": 406, "symmetry": "B2u (∥ b)", "relative_intensity": 16, "raman_active": false, "kinetic_energy": "O 87%", "motion": "stretches Fe–O"}, {"frequency_cm-1": 416, "symmetry": "B1u (∥ c)", "relative_intensity": 6, "raman_active": false, "kinetic_energy": "O 75%, V 25%", "motion": "stretches V–O"}, {"frequency_cm-1": 422, "symmetry": "Ag", "relative_intensity": null, "raman_active": true, "kinetic_energy": "O 79%"}, {"frequency_cm-1": 433, "symmetry": "B3g", "relative_intensity": null, "raman_active": true, "kinetic_energy": "V 54%, O 46%"}, {"frequency_cm-1": 446, "symmetry": "Ag", "relative_intensity": null, "raman_active": true, "kinetic_energy": "V 65%, O 31%"}, {"frequency_cm-1": 451, "symmetry": "B1u (∥ c)", "relative_intensity": 3, "raman_active": false, "kinetic_energy": "O 90%"}, {"frequency_cm-1": 460, "symmetry": "B3g", "relative_intensity": null, "raman_active": true, "kinetic_energy": "O 81%", "motion": "stretches V–O"}, {"frequency_cm-1": 463, "symmetry": "B2u (∥ b)", "relative_intensity": 1, "raman_active": false, "kinetic_energy": "O 76%, V 19%", "motion": "stretches V–O"}, {"frequency_cm-1": 470, "symmetry": "B3u (∥ a)", "relative_intensity": 100, "raman_active": false, "kinetic_energy": "O 79%", "motion": "stretches V–O"}, {"frequency_cm-1": 510, "symmetry": "B3g", "relative_intensity": null, "raman_active": true, "kinetic_energy": "O 97%", "motion": "stretches V–O"}, {"frequency_cm-1": 511, "symmetry": "B1g", "relative_intensity": null, "raman_active": true, "kinetic_energy": "O 88%", "motion": "stretches Fe–O"}, {"frequency_cm-1": 514, "symmetry": "Au", "relative_intensity": null, "raman_active": false, "kinetic_energy": "O 87%", "motion": "stretches V–O"}, {"frequency_cm-1": 545, "symmetry": "Ag", "relative_intensity": null, "raman_active": true, "kinetic_energy": "O 90%", "motion": "stretches V–O"}, {"frequency_cm-1": 591, "symmetry": "B3u (∥ a)", "relative_intensity": 3, "raman_active": false, "kinetic_energy": "O 94%", "motion": "stretches Fe–O"}, {"frequency_cm-1": 605, "symmetry": "B1u (∥ c)", "relative_intensity": 22, "raman_active": false, "kinetic_energy": "O 85%, V 15%", "motion": "stretches V–O and Fe–O"}, {"frequency_cm-1": 609, "symmetry": "B2g", "relative_intensity": null, "raman_active": true, "kinetic_energy": "O 96%", "motion": "stretches V–O"}, {"frequency_cm-1": 640, "symmetry": "B1g", "relative_intensity": null, "raman_active": true, "kinetic_energy": "O 97%", "motion": "stretches V–O"}, {"frequency_cm-1": 706, "symmetry": "B2u (∥ b)", "relative_intensity": 8, "raman_active": false, "kinetic_energy": "O 85%", "motion": "stretches V–O and Fe–O"}, {"frequency_cm-1": 709, "symmetry": "B3g", "relative_intensity": null, "raman_active": true, "kinetic_energy": "O 94%", "motion": "stretches Fe–O and V–O"}, {"frequency_cm-1": 733, "symmetry": "Ag", "relative_intensity": null, "raman_active": true, "kinetic_energy": "O 97%", "motion": "stretches Fe–O and V–O"}]}}, "ground_state": {"method": "r²SCAN+U", "program": "dft", "energy_above_hull_meV_per_atom": 25, "magnetic_order": "antiferromagnetic"}, "notes_on_the_results": {"notes": ["HSE06 gave no electronic permittivity. The electrons, or their response, did not reach self-consistency. So PBEsol stood in for HSE06, with a U of 3.5 eV on Fe and 2.4 eV on V. In our tests PBEsol+U's value was 8 to 34% above HSE06's in seven magnets, and 81% in one with a narrow gap, so it doesn't compare well with another crystal's in HSE06.", "No line or strength counts as a value, since the structure is unstable.", "The Born charges, as means over directions and each element's atoms, are 4.78 for Fe, 3.45 for V and −2.33 for O. A line's dipole needn't follow from the mean Born charges, since their principal values run from 3.59 to 5.39 for Fe, from 1.22 to 5.38 for V and from −4.73 to 1.91 for O.", "An imaginary frequency means that in r²SCAN+U the crystal would distort along that vibration. Moving the atoms along the vibration at 69i cm⁻¹ would lower the space group to Cmc2_1."]}, "run_times": {"this_property": ["r²SCAN+U finite-difference Γ-point phonons with their ground state (32 atoms, 120 k-points, spin-polarised): 73 min on 16 vCPUs (Intel Xeon).", "r²SCAN+U single point with Berry-phase polarisation, 27 runs (32 atoms, 140 k-points, spin-polarised): 33 s to 4.6 min each on 16 vCPUs, summing to 54 min.", "HSE06 single point (32 atoms, 36 k-points, spin-polarised): 15 min on 16 vCPUs (Intel Xeon).", "HSE06 DFPT permittivity and Born charges with their ground state, stopped by an error, 2 runs (32 atoms, 36 k-points, spin-polarised): 45 min to 1.8 h each on 32 vCPUs (Intel Xeon).", "PBEsol+U single point, 2 runs (32 atoms, 36 k-points, spin-polarised): 24 to 25 s each on 4 vCPUs (Intel Xeon).", "PBEsol+U single point (32 atoms, 120 k-points, spin-polarised): 31 s on 16 vCPUs (Intel Xeon).", "PBEsol+U search for the lowest filling of the orbitals (32 atoms, 8 k-points, spin-polarised, light settings): 5.3 min on 4 vCPUs (Intel Xeon).", "PBEsol+U single point with band energies, 2 runs (32 atoms, 120 k-points, spin-polarised): 37 s (bands at 19 k-points) and 72 s (bands at 108 k-points) on 16 vCPUs (Intel Xeon).", "PBEsol+U DFPT permittivity and Born charges with their ground state (32 atoms, 120 k-points, further k-points of its own for the field's response, spin-polarised): 6.4 min on 16 vCPUs (AMD EPYC).", "Together these used 121 vCPU-hours."]}}